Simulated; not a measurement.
{"formula": "BiAlO3", "space_group": "R3c", "property": "point defect", "of": {"defect": "Al on Bi's site"}, "method": {"name": "HSE06 supercell at one k-point, with the atoms held where r²SCAN left them after a search in PBEsol, and corrected for its size", "program": "VASP 6.6.1, with our DFT code for the band gap and the permittivities, and pydefect 0.10.1 for the correction", "known_error": "This sort of defect wasn't checked systematically, but donors' levels deeper than 0.1 eV were 0.3 eV from measured ones on average, and anion vacancies' 0.5 eV."}, "notes": ["Charges from 0 to −2 were calculated, in a supercell of 80 atoms whose images lie 10.7 Å apart. There, at one mean-value k-point, away from Γ, VASP relaxed seven defect structures with PBEsol, and then, with r²SCAN, the best at each charge that the defect held. A relaxation stops, often at its first step in the second functional, once it is predicted to gain under 4 meV more in the first or 8 meV in the second, and that gain is counted. One that runs out of steps may have up to 50 meV left. The size correction (after Kumagai and Oba) uses a static permittivity of 30 to 56 by axis.", "In such a compound of Bi, HSE06's gap may be too wide as well as too narrow, and the levels' depths err with it.", "The remaining notes are on the crystal's structure and ground state.", "The measured crystal that matches it was made under high pressure, and may be only metastable at normal pressure.", "A real form can lie above another if it is made at high pressure or temperature. DFT can also misrank two forms, as r²SCAN puts rutile above anatase, and hcp Co above bcc.", "With spin–orbit coupling a gap in r²SCAN is usually too narrow, so it needn't be nearer the real one than the gap without."], "caution": "Some of these results are doubtful; see the notes after them.", "values": {"host_band_gap_eV": 4.14, "stable_charges": [0], "further_charges_may_be_stable": true, "transition_levels": []}, "structure": {"cell": {"a": 5.373, "c": 13.358}, "sites": [["Bi", "6a", 0, 0, 0], ["Al", "6a", 0, 0, 0.2241], ["O", "18b", 0.1352, 0.3445, 0.295]], "relaxed_in": "r²SCAN", "starting_structure": "a measured one from the Crystallography Open Database"}, "ground_state": {"method": "r²SCAN", "program": "our DFT code", "energy_above_hull_meV_per_atom": 53, "magnetic_order": "none"}, "notes_on_the_results": {"notes": ["VASP then ran HSE06 on two of the defect's structures and on the perfect cell, with the atoms held. Those are the states that were stable in r²SCAN or might become so, and the hybrid hasn't tested any other charge. The valence-band top is the perfect cell's highest level, moved by r²SCAN's step from its k-point to the true top, and the gap of 4.1 eV is HSE06's by our DFT code. These values leave out spin–orbit coupling, which narrows the ground state's gap by 0.43 eV.", "The defect is neutral at every Fermi level, with no level found in the gap. No positive state was found to be stable in the gap. No negative state was found to be stable in the gap (though the crossing (0/−1) lies only 0.22 eV inside the conduction band).", "Counting from the valence-band top, the study from r²SCAN's energies, in the same gap, has no level in the gap.", "At a charge of 0, it has 5 O at 1.83 to 2.04 Å, where Bi had 6 O at 2.29 to 2.54 Å (of which 1 O is now 3.02 Å away), and lies 0.6 Å off the site.", "No run was made at a positive charge, since the search stops where PBEsol shows no level of the defect's own for more holes, so such a state isn't ruled out.", "Places off the site weren't searched at a charge of −2, and so small an ion may lie lower at one. Only the nearest neighbours are listed, so longer bonds may be left out.", "The remaining notes are on the crystal's structure and ground state.", "Another structure of this formula, one built by analogy with a form of BiGaO₃, in space group Pcca, lies 7 meV per atom below the crystal.", "Without spin–orbit coupling, a wide gap in r²SCAN of an oxide of Bi is typically within about 10% of the measured edge of absorption."]}, "run_times": {"this_property": ["Our DFT code, r²SCAN single point (10 atoms, 108 k-points): 6 s on 4 vCPUs (AMD EPYC).", "Our DFT code, HSE06 single point with band energies (10 atoms, 4×4×4 k-mesh, bands at 1 k-point): 13 s on 16 vCPUs (AMD EPYC).", "Our DFT code, r²SCAN single point with band energies (10 atoms, 196 k-points, bands at 4 k-points): 8 s on 4 vCPUs (AMD EPYC).", "Our DFT code, r²SCAN DFPT Γ-point phonons, permittivity and Born charges with their ground state (10 atoms, 108 k-points, further k-points of its own for the field's response): 13 s on 16 vCPUs (AMD EPYC).", "pydefect, finite-size charge corrections, 7 runs: 2 to 3 s each on 4 vCPUs, summing to 16 s.", "Its runs, timed or not, include those on the perfect crystal, and the semilocal search for the defect's structures."]}}